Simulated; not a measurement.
{"fragment": "SiF3CH3", "formula": "SiCH3F3", "face": "tetragonal MoSi₂(112)", "about": "Part of a network of reactions for the thermal atomic layer deposition of MoSi2 on itself. The slab was cut from the crystal at rev-vdW-DF2's lattice (a = 3.215, c = 7.867 Å), and is 8.3 Å thick, with its lowest 57% of atoms held and Si outermost. In rev-vdW-DF2 it had the lowest surface energy of 19 endings of 9 low-index faces that aren't polar, each in its smallest cell, at chemical potentials midway between those of the film's equilibria with its two neighbouring solids. In rev-vdW-DF2's tests of this slab with Cl, CO and an adatom, a finer k-mesh than the energies' moved an energy of adsorption by up to 0.02 eV (1.8%), a wider cell (where the site was the same) by 0.03 eV (2.3%), and more held layers by 0.09 eV (7.4%), where the percentages are of those energies' mean size. Its outer atoms shift off their symmetric places, in patterns that lie within 0.02 eV a cell of one another. The film is taken to be this form of the crystal, though it may grow in another, or be amorphous.", "method": "Plane-wave PAW DFT. rev-vdW-DF2 made the structures and vibrations, from starts that learned potentials proposed, and r²SCAN+rVV10, optB88-vdW and RPBE are single points on those structures. optB88-vdW is close kin to rev-vdW-DF2, so their agreement shows little, and RPBE has no dispersion, so it binds large fragments too weakly. A star marks what is adsorbed. Each fragment is alone in its cell on a clean face, where a film that grows is crowded and rough. Energies are electronic, with no zero-point energy unless they say so. The slab is Mo24Si60, with its lowest 48 atoms held, in a cell of 1.24 nm² by 27.5 Å, with a dipole correction. Its k-mesh is 2×2 shifted for structures and 3×3 for energies, which are extrapolated from a Gaussian smearing of 0.2 eV. Each energy had a search for lower electronic states. rev-vdW-DF2's also tested for a magnet, and the other methods have spin only where it found one. Free molecules and solids were relaxed in rev-vdW-DF2 too, in cells and meshes of their own, and each method has one cutoff for them and the slab. Atoms count as bonded within 1.22 times the sum of their covalent radii plus 0.1 Å, and hollows of different stacking aren't told apart. Wavenumbers are with the slab held still, so by the reduced mass the stretch of a bond to one of its atoms is too low, by up to about half where that atom is much the lighter.", "search": "The learned potential PET-MAD relaxed 112 starts, which were made by bringing the free molecule down onto the face, so a form that lies behind a barrier isn't among them. It then tried 96 changes to the lowest. Another learned potential relaxed 144 more starts. DFT relaxed 5 of the proposed structures.", "known_errors": ["Against 9 binding energies of H, O and small molecules on Ru, Rh and Ir, derived from measurements, the mean absolute error was 0.33 eV (29% of the mean size) in rev-vdW-DF2, 0.49 (43%) in r²SCAN+rVV10, 0.33 (29%) in optB88-vdW and 0.29 (25%) in RPBE. In rev-vdW-DF2, all of them were too strong. RPBE's error is mostly that of NH₃ and two alkanes, which it binds too weakly or not at all. In rev-vdW-DF2, 7 differences between them of over 0.2 eV (0.61 on average) were 25% off, and 100% had the right sign. So rev-vdW-DF2 missed our pass mark (0.2 eV and 25%, with differences under 50% off and 85% right in sign). Trends between faces are barely tested. No measured case had a halogen, a precursor or a large ligand, or was on Mo or a compound.", "A random 75 early fragments were searched again, about three times as hard and from another seed. In rev-vdW-DF2 that found a state over 0.1 eV lower (3% of a mean formation energy) in 6 of them, by at most 0.8 eV. The larger ones among them had had about 50 to 65 starts on PET-MAD, where later ones have 112."], "adsorption_energy_eV": {"reaction": "SiF3CH3(g) → SiF3CH3*", "rev-vdW-DF2": -0.3, "r²SCAN+rVV10": -0.34, "optB88-vdW": -0.38, "RPBE": 0.11, "range": "0.49 eV, 173% of their mean size (0.08 eV without RPBE)", "signs": "differ, but only by RPBE's"}, "formation_energy_eV": {"reaction": "CH4(g) + SiH4(g) + 3 HF(g) → SiF3CH3* + 4 H2(g)", "rev-vdW-DF2": -4.17, "r²SCAN+rVV10": -4.46, "optB88-vdW": -4.41, "RPBE": -3.27, "range": "1.19 eV, 29% of their mean size (0.29 eV without RPBE)", "signs": "agree"}, "desorption": {"about": "Whole, by detailed balance with an ideal gas, assuming that every collision sticks with no barrier, on 15 sites a nm². It may react sooner. The adsorbate's atoms vibrate harmonically on a rigid slab, with imaginary modes and those under 50 cm⁻¹ raised to that, which understates the entropy of what is loosely bound.", "°C": [200, 300, 400], "rev-vdW-DF2_zero_point_change_on_adsorbing_eV": 0.01, "free_energy_of_adsorption_at_10_Pa_eV": {"rev-vdW-DF2": [0.83, 1.06, 1.28], "r²SCAN+rVV10": [0.8, 1.02, 1.24], "optB88-vdW": [0.76, 0.98, 1.2]}, "log10_rate_constant_per_s": {"rev-vdW-DF2": [12.8, 13.2, 13.4], "r²SCAN+rVV10": [12.4, 12.8, 13.1], "optB88-vdW": [12.0, 12.5, 12.8], "range": [0.8, 0.7, 0.6]}, "unbound_at_this_structure_or_too_weakly_bound_for_a_rate_in": ["RPBE"]}, "in_rev-vdW-DF2": {"bonded": "no bond to the slab", "bonds_to_the_slab_Å": "none, and the nearest contact is 3.15 Å", "own_bonds_Å": {"C1–H2": 1.1, "C1–H3": 1.1, "C1–H4": 1.1, "C1–Si5": 1.83, "Si5–F6": 1.6, "Si5–F7": 1.59, "Si5–F8": 1.59}, "bader_charge_e": -0.06, "bader_charges_e": {"C1": -0.78, "H2": 0.04, "H3": 0.04, "H4": 0.04, "Si5": 3.17, "F6": -0.86, "F7": -0.86, "F8": -0.84}, "work_function_eV": {"clean": 4.58, "with_it": 4.71}, "largest_move_of_a_slab_atom_Å": 0.05, "wavenumbers_cm-1": "8i 8 25 39 45 57 151 212 213 306 314 365 667 768 769 860 920 936 1255 1398 1398 2948 3020 3032", "structure_Å": "C1 0.00 0.00 3.07; H2 -0.92 -0.34 3.58; H3 0.16 1.06 3.32; H4 -0.15 -0.09 1.99; Si5 1.43 -1.01 3.60; F6 2.80 -0.52 2.95; F7 1.26 -2.55 3.21; F8 1.65 -0.96 5.18"}, "run_times": ["a search for a fragment's poses with the learned potential PET-MAD (92 atoms): 729 s on 16 vCPUs (AMD EPYC).", "relaxations with a learned potential, and not DFT (92 atoms): 18 s on one shared H100.", "rev-vdW-DF2 relaxation of a slab, 6 runs (84 to 92 atoms): 23 to 298 s each on 16 vCPUs (AMD EPYC).", "rev-vdW-DF2 single point on a slab, with a search for lower electronic states, 3 runs (84 to 92 atoms): 18 to 337 s each on 16 vCPUs (AMD EPYC).", "r²SCAN+rVV10 single point on a slab, with a search for lower electronic states, 2 runs (84 to 92 atoms): 123 to 232 s each on 16 vCPUs (AMD EPYC).", "optB88-vdW single point on a slab, with a search for lower electronic states, 2 runs (84 to 92 atoms): 34 to 63 s each on 16 vCPUs (AMD EPYC).", "RPBE single point on a slab, with a search for lower electronic states, 2 runs (84 to 92 atoms): 23 to 48 s each on 16 vCPUs (AMD EPYC).", "rev-vdW-DF2 force constants of an adsorbate by finite differences in the DFT code, 2 runs (92 atoms): 336 to 405 s each on 16 vCPUs (AMD EPYC)."]}